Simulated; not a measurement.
{"property": "capture of carriers at a defect's level", "host": "β-Si₃N₄", "formula": "Si3N4", "space_group": "P6_3/m", "defect": "a vacancy of N next to an interstitial H", "symbol": "v_N–H_i", "level": "(-2/-3)", "lies_on": "site 2 of N's 2 kinds (3 Si at a mean 1.74 Å in the crystal)", "series": ["Capture at the levels of v_N–H_i in β-Si₃N₄", "Capture at the (-2/-3) level of v_N in β-Si₃N₄, alone and with a neighbouring defect", "Capture at the (-2/-3) level of H_i in β-Si₃N₄, alone and with a neighbouring defect"], "method": "Every value is calculated by DFT, and not measured, in our plane-wave PAW DFT code. Each is under its method's name: the screened hybrid HSE06; DD-r²SCAN, which is r²SCAN with a share of 1/ε∞ = 0.248 of unscreened exact exchange; the middle-range hybrid HISS; or plain r²SCAN, whose gap is too narrow. The cell has 168 sites, on r²SCAN's lattice, with one mean-value k-point and smooth cutoffs centred on 480 eV (HSE06 and HISS) and 510 eV (DD-r²SCAN and r²SCAN). Each charge's start came from a search of many sites, shapes and spins in r²SCAN and HSE06, on an earlier build. HSE06 relaxed those starts. To find two states that a downhill path joins, one charge's structure is then given the other charge and relaxed. Each method relaxed both states at those spins, and followed each along the line through the minima, with closed shells kept unpolarised. Lower electronic states were searched for at both minima's structures, and not at the other points. The points take a looser SCF tolerance than the default, which moved a test's energy by under 0.2 meV. Where the carrier leaves its orbital on the defect, the difference of the two curves is extended as a straight line. Levels have Kumagai and Oba's correction (Phys. Rev. B 89, 195205), and count from that method's own band edges. The ions beyond the cell are added, as a second vibration that a point charge displaces, to the relaxation energies, Huang–Rhys factors, light, barriers and cross-sections. Cross-sections follow Alkauskas, Yan and Van de Walle (Phys. Rev. B 90, 075202), on each method's anharmonic curves. All take HSE06's electron–phonon coupling with the bands within 26 meV of the edge, uncorrected for the cell's charge, and a point charge's Sommerfeld factor at HSE06's harmonic mean mass. That analysis is by our own code. There is no spin–orbit coupling, dispersion term, vibrational entropy or narrowing of the gap by vibrations.", "lab_check": {"result": "This kind missed most of the marks that were set before it was compared with measurements. Only its levels passed. The figures are HSE06's, mostly for Si, Ge and GaN, and no gate oxide or silicon nitride was checked.", "levels": "Passed in HSE06 and DD-r²SCAN, and missed in the other two. 55 of 57 were found, and missed by 0.13 eV on average (10% of the gap), and by up to 0.67. DD-r²SCAN's missed by 0.13, HISS's by 0.18 and r²SCAN's by 0.28. Differences within a host missed by 0.14 eV, which is 90% of their mean size, though those over 0.2 eV had the right sign in 93% of pairs. The only three in oxides (Ga₂O₃ and ZnO) were all about 0.4 eV too shallow (34 to 71% of their depth). HSE06's gaps of GaN and AlN are 8% too narrow, and the other hybrids' 5 to 16% too wide. Oxides' gaps may be further off.", "relaxation_energies": "Missed. 20 were too large by 0.17 eV on average (53% of the measured mean), as an offset and not a factor, and the other hybrids' were larger still. In GaN about 0.07 eV of that comes from how the measured ones are defined. Changes within a host were good to 28%, and those over 0.1 eV had the right sign in 96% of pairs. Ten phonon energies were 37% too low, largely as they leave out the ions beyond the cell.", "light": "Missed. All 16 energies were too low, by 0.45 eV on average (17%; DD-r²SCAN's missed by 12% and HISS's by 11%) and by up to 1.3 in ZnO, though changes over 0.2 eV within a host all had the right sign. Ten widths in GaN were within 11% on average, but their order was unreliable.", "cross_sections": "Missed badly. 30 of 44 got a value. The 16 that release under three times their relaxation energy were off by a median factor of 10, and by up to 10⁵. The other 14 were off by a median factor of about 6,000, and by up to 10¹⁰ or more, nearly all too low, as were all 7 at attractive centres.", "barriers": "Missed. The cross-sections' own had a value for only 11, which missed by 0.02 eV on average, or as much as their size. Of the 16 classical barriers on the curves, 8 were under 0.1 eV, and the rest were 0.12 to 2.3 eV. So a high barrier or a small cross-section here doesn't show that the real capture is slow."}, "known_error": "A random sample, of 69 levels of 25 defects, was repeated in HSE06 in a cell about twice as large, at one k-point. In gaps over 2 eV the levels moved by 0.3% of the gap on average, the relaxation energies by 1.5% of their mean and the barriers by 5% of theirs. In narrower gaps those were 1.3%, 7% and 27%, the last mostly in a few cases. Cross-sections typically moved under twofold, but at worst by over 10⁵ (in Ge). By the later, fuller set of those repeats, about one in nine distances between the minima, and one in seven Huang–Rhys factors, moved by 10% or more. Searching 26 crossings in all coordinates changed their barriers by about 20% of their mean, and lowered 5 by over 0.1 eV. In a small cell, VASP's HSE06 repeated 172 sums of the two relaxation energies to 0.3% of their mean in the wider gaps, and to 0.5% in the narrower. In one more it ended in another electronic state, and was 55% higher. A barrier that rests on an extended curve is rough. Searching 61 defects again, with three times the random moves, found a lower state at 7 of their 183 stable charges (4%).", "definitions": "Q is the mass-weighted distance along the straight line from the higher charge's minimum (x = 0) to the lower's (x = 1). A charge's relaxation energy is its energy at the other's structure above its own minimum. Its phonon energy is from the cell's curvature along Q about that minimum, and its Huang–Rhys factor counts the phonons in its relaxation. A barrier on the curves is the least classical energy at which the two states meet, with the carrier at its band's edge. Tunnelling or a crossing off the line can make a real activation energy far lower, and a repulsive centre's field adds to it. Marcus's is (released − λ)²/4λ, for the mean relaxation energy λ, where the two are within twofold. A capture is inverted if it releases more than the final charge's relaxation energy. Light's energies are vertical ones, between the level and that band's edge. They're given where they lie in the gap and both charges keep the carrier on the defect, and don't show that it glows. A width is at half height, for a Gaussian. It takes one vibration along the line for all those in the cell, and so is narrower than they would give wherever soft and stiff ones both take part. A cross-section is for direct capture by many phonons alone, into one final structure, and is the coefficient over √(3kT/m), with the density-of-states mass. It leaves out capture through excited or hydrogen-like states, other vibrations, Auger capture and light, so a real one can be far larger. The carrier is taken to be in its band, though many oxides trap holes by themselves. A host's atom between the sites, with an empty site beside it, has sometimes just swung aside by about 1 Å, with its bonds whole. A small v is a vacancy.", "band_gap_eV": {"HSE06": 5.77, "DD-r²SCAN": 6.95, "HISS": 6.62, "r²SCAN": 4.99}, "level_above_valence_band_eV": {"HSE06": 5.65, "DD-r²SCAN": 6.23, "HISS": 6.33, "r²SCAN": 4.94}, "distance_between_the_minima_u½Å": {"HSE06": 1.86, "DD-r²SCAN": 1.82, "HISS": 1.81, "r²SCAN": 1.84}, "longest_move_of_an_atom_Å": {"HSE06": 0.17, "DD-r²SCAN": 0.17, "HISS": 0.17, "r²SCAN": 0.17}, "part_of_each_relaxation_energy_from_ions_beyond_the_cell_eV": 0.21, "states": [{"charge": -2, "net_spin_μB": 0, "structure_in_HSE06": "One H lies between the sites, with 1 Si at 1.54 Å. A 3-fold site of N is empty, 1.73 Å from the H. Of the host's other atoms, these have drawn together: Si–Si from 3.05 to 2.42 Å and Si–Si from 3.05 to 2.42 Å.", "relaxation_energy_eV": {"HSE06": 1.14, "DD-r²SCAN": 1.18, "HISS": 1.21, "r²SCAN": 1.1}, "phonon_energy_meV": {"HSE06": 48, "DD-r²SCAN": 50, "HISS": 51, "r²SCAN": 48}, "Huang_Rhys_factor": {"HSE06": 21.0, "DD-r²SCAN": 21.0, "HISS": 21.0, "r²SCAN": 20.0}}, {"charge": -3, "net_spin_μB": 1, "structure_in_HSE06": "One H lies between the sites, with 1 Si at 1.57 Å. A 3-fold site of N is empty, 1.64 Å from the H. Of the host's other atoms, these have drawn together: Si–Si from 3.05 to 2.38 Å and Si–Si from 3.05 to 2.38 Å.", "relaxation_energy_eV": {"HSE06": 0.96, "DD-r²SCAN": 1.04, "HISS": 1.05, "r²SCAN": 0.92}, "phonon_energy_meV": {"HSE06": 45, "DD-r²SCAN": 48, "HISS": 48, "r²SCAN": 45}, "Huang_Rhys_factor": {"HSE06": 18.0, "DD-r²SCAN": 19.0, "HISS": 19.0, "r²SCAN": 18.0}}], "electron_capture": {"reaction": "v_N–H_i(-2) + e⁻ → v_N–H_i(-3)", "centre": "repulsive", "energy_released_eV": {"HSE06": 0.11, "DD-r²SCAN": 0.72, "HISS": 0.3, "r²SCAN": 0.05}, "barrier_on_the_curves_eV": {"DD-r²SCAN": 0.03}, "Marcus's_barrier_eV": {"HSE06": 0.21, "DD-r²SCAN": 0.03, "HISS": 0.15, "r²SCAN": 0.23}, "absorbed_light_that_frees_the_carrier_eV": {"HSE06": 1.25, "DD-r²SCAN": 1.9, "HISS": 1.51, "r²SCAN": 1.14}, "doubts_on_the_cross_section": "A point charge overstates the repulsion of so heavy or weakly screened a carrier.", "direct_multiphonon_cross_section_at_300_K_cm²": {"HSE06": 9.4e-24, "DD-r²SCAN": 8.6e-21, "HISS": 9.8e-23, "r²SCAN": 3.2e-24}, "its_range_among_the_hybrids_in_decades": 3.0, "in_HSE06": {"coupling_eV_per_u½Å": 0.018, "coupling_taken_at": "v_N–H_i(-3)", "Sommerfeld_factor_at_300_K": 1.1e-05, "coefficient_at_300_K_cm³_per_s": 1.3e-16, "cross_section_cm²": {"150 K": "under 1e-24", "450 K": 2.6e-22}, "its_activation_energy_near_300_K_eV": 0.23}}, "hole_capture": {"reaction": "v_N–H_i(-3) + h⁺ → v_N–H_i(-2)", "centre": "attractive", "energy_released_eV": {"HSE06": 5.65, "DD-r²SCAN": 6.23, "HISS": 6.33, "r²SCAN": 4.94}, "barrier_rests_on_an_extended_curve_in": "HSE06, DD-r²SCAN, HISS and r²SCAN", "barrier_on_the_curves_eV": {"HSE06": "over 1.4", "DD-r²SCAN": "over 1.4", "HISS": "over 2.5", "r²SCAN": "over 1.4"}, "Marcus's_barrier_eV": {"HSE06": "over 2.5", "DD-r²SCAN": "over 2.5", "HISS": "over 2.5", "r²SCAN": "over 2.5"}, "emitted_light_eV": {"HSE06": 4.52, "DD-r²SCAN": 5.05, "HISS": 5.12, "r²SCAN": 3.84}, "its_width_at_0_K_eV": {"HSE06": 0.63, "DD-r²SCAN": 0.65, "HISS": 0.66, "r²SCAN": 0.62}, "doubts_on_the_cross_section": "An attractive centre often captures much faster through its hydrogen-like states.", "direct_multiphonon_cross_section_at_300_K_cm²": {"HISS": "under 1e-24"}, "in_HSE06": {"coupling_eV_per_u½Å": 0.042, "coupling_taken_at": "v_N–H_i(-2)", "Sommerfeld_factor_at_300_K": 62.0}}, "agreement_between_methods": {"the_level_lies": {"in the gap's upper half": "HSE06, DD-r²SCAN, HISS and r²SCAN"}, "the_electron's_capture_is": {"not inverted": "HSE06, DD-r²SCAN, HISS and r²SCAN"}, "the_hole's_capture_is": {"inverted": "HSE06, DD-r²SCAN, HISS and r²SCAN"}, "range_of_λ_among_the_hybrids_as_percent_of_its_mean": 7}, "atoms_in_HSE06": {"orbital_that_takes_the_carrier": "By Löwdin's projections at x = 0.5 and one k-point, which can make like atoms differ, it has 21% on Si1 (mostly s), 18% on Si2 (mostly p), 18% on Si3 (mostly p) and 5% on N1 (mostly p), and 4% on the half of the atoms that is furthest from the defect.", "bonds_and_near_distances_that_change_most_Å_from_-2_to_-3": ["Si2–Si3 3.011 → 2.673", "Si3–N5 1.744 → 1.832", "N4–Si2 1.744 → 1.831", "Si1–Si2 2.418 → 2.380", "Si1–Si3 2.416 → 2.378", "Si2–N3 1.794 → 1.831", "Si3–N2 1.794 → 1.831"], "shortest_distances_between_a_vacancy's_neighbours_Å": ["Si–Si 2.42 → 2.38 (3.05 in the perfect crystal)", "Si–Si 2.42 → 2.38 (3.05 in the perfect crystal)", "Si–Si 3.01 → 2.67 (2.91 in the perfect crystal)"], "columns": "atom | place at x = 0, in Å from the defect's middle | move to x = 1, in Å | moments at x = 0 and 1, in μB | Bader charges likewise", "nearest_atoms": ["H1 | 0.56 0.66 0.00 | -0.05 -0.08 0.00 | 0.00 0.01 | -0.69 -0.67", "Si1 | 0.57 -0.88 0.00 | 0.03 -0.10 0.00 | 0.00 0.18 | 2.65 2.21", "Si2 | -1.24 -0.33 -1.50 | -0.01 0.04 0.17 | 0.00 0.19 | 1.83 1.72", "Si3 | -1.24 -0.33 1.51 | -0.01 0.04 -0.17 | 0.00 0.19 | 1.83 1.72", "N1 | 0.72 -2.94 0.00 | 0.04 -0.09 0.00 | 0.00 0.05 | -2.32 -2.34", "N2 | -2.94 -0.90 1.48 | -0.02 -0.01 0.01 | 0.00 0.03 | -2.39 -2.39", "N3 | -2.94 -0.91 -1.48 | -0.02 -0.01 -0.01 | 0.00 0.03 | -2.39 -2.39", "N4 | -0.55 -0.67 -3.07 | -0.01 0.03 0.07 | 0.00 0.00 | -2.42 -2.40", "N5 | -0.55 -0.68 3.07 | -0.01 0.03 -0.07 | 0.00 0.00 | -2.42 -2.40"]}, "curves_in_HSE06": {"columns": "x | Q in u½Å | the cell's energy in eV above its own minimum, of v_N–H_i(-2) | of v_N–H_i(-3). Brackets mark a point that the curve leaves out, as one charge's electrons are changing their state there or before it, and a dash one that wasn't obtained.", "points": ["-1.63 | -3.03 | 2.604 | –", "-1.20 | -2.23 | 1.404 | –", "-0.79 | -1.47 | 0.603 | (1.863)", "-0.39 | -0.72 | 0.142 | (1.303)", "0.00 | 0.00 | 0.000 | 0.752", "0.25 | 0.47 | 0.059 | 0.440", "0.50 | 0.93 | 0.235 | 0.202", "0.75 | 1.40 | 0.526 | 0.052", "1.00 | 1.86 | 0.930 | 0.000", "1.41 | 2.63 | 1.848 | 0.151", "1.82 | 3.39 | 3.049 | 0.615", "2.22 | 4.13 | (4.273) | 1.422", "2.62 | 4.87 | – | (2.008)"]}, "host_crystal": {"primitive_cell_Å": ["0.0000 0.0000 -2.9061", "3.8027 -6.5865 0.0000", "-7.6055 0.0000 0.0000"], "supercell_matrix": [[0, 2, 1], [0, 1, -1], [-4, -1, 0]], "nearest_image_Å": 13.2, "means_over_directions_in_r²SCAN": {"optical_permittivity": 4.02, "static_permittivity": 7.75, "mean_longitudinal_optical_phonon_meV": 130}, "masses_of_one_band_and_valley_in_HSE06": {"electron": {"density_of_states": 0.71, "harmonic_mean": 0.47}, "hole": {"density_of_states": 1.0, "harmonic_mean": 0.96}}}, "run_times": ["HSE06 relaxation and search for lower electronic states in our DFT code, 3 runs (168 atoms): 17 to 21 s each on one H100.", "HSE06 in our DFT code: both charges' relaxations, the points of both curves, and the searches for lower electronic states (168 atoms): 118 s on one H100.", "HSE06 relaxation of the perfect supercell, and band edges in the primitive cell, in our DFT code (168 atoms): 27 s on one H200.", "HSE06 electron–phonon couplings with the band edges in our DFT code (168 atoms): 102 s on one H100.", "DD-r²SCAN in our DFT code: both charges' relaxations, the points of both curves, and the searches for lower electronic states (168 atoms): 153 s on one H100.", "DD-r²SCAN relaxation of the perfect supercell, and band edges in the primitive cell, in our DFT code (168 atoms): 17 s on one H200.", "HISS in our DFT code: both charges' relaxations, the points of both curves, and the searches for lower electronic states (168 atoms): 174 s on one H100.", "HISS relaxation of the perfect supercell, and band edges in the primitive cell, in our DFT code (168 atoms): 37 s on one H200.", "r²SCAN in our DFT code: both charges' relaxations, the points of both curves, and the searches for lower electronic states (168 atoms): 586 s on 32 vCPUs (AMD EPYC 9755).", "r²SCAN relaxation of the perfect supercell, and band edges in the primitive cell, in our DFT code (168 atoms): 12 s on 32 vCPUs (AMD EPYC)."]}